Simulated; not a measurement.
{"formula": "TaNi3", "space_group": "P2_1/m", "property": "relaxed structure and ground state", "method": {"name": "vdW-DF2", "program": "VASP 6.6.1", "in_general": "The crystal is relaxed with density functional theory in VASP, a plane-wave PAW code, using vdW-DF2, a nonlocal van der Waals functional, with spin. DFT starts from a learned potential's guess (PET-MAD or PET-OMat) where that lies near the starting structure, and from the starting structure too where the guess goes far. A few collinear magnetic orders are tried wherever a moment survives, and the relaxation keeps the starting symmetry unless such an order lowers it. All this is at 0 K, for perfectly ordered crystals, without zero-point energy, spin–orbit coupling or a Hubbard U. VASP gives the energies, forces and stresses, and our own optimiser moves the atoms and the cell, with the stress corrected for the finite cutoff."}, "structure": {"cell": {"a": 4.65, "b": 5.241, "c": 8.853, "beta": 100.7}, "sites": [["Ta", "2e", 0.1122, 0.25, 0.3778], ["Ta", "2e", 0.2903, 0.25, 0.8727], ["Ni", "2e", 0.7004, 0.25, 0.1268], ["Ni", "2e", 0.8726, 0.25, 0.6246], ["Ni", "4f", 0.2048, 0.0011, 0.1231], ["Ni", "4f", 0.3857, 0.5018, 0.6264]], "relaxed_in": "vdW-DF2", "starting_structure": "a calculated one from the Materials Project", "before_relaxation": {"space_group": "P2_1/m", "cell": {"a": 4.5, "b": 5.078, "c": 8.564, "beta": 100.88}, "sites": [["Ta", "2e", 0.1125, 0.25, 0.3782], ["Ta", "2e", 0.2895, 0.25, 0.8725], ["Ni", "2e", 0.7021, 0.25, 0.1266], ["Ni", "2e", 0.8658, 0.25, 0.6238], ["Ni", "4f", 0.2058, 0.0013, 0.1232], ["Ni", "4f", 0.3859, 0.5026, 0.6267]]}}, "values": {"volume_Å3_per_atom": 13.25, "density_g_per_cm3": 11.19, "formation_energy_eV_per_atom": -0.346, "band_gap_eV": 0.0, "magnetic_order": "none"}, "notes_on_the_results": {"notes": ["Relaxed TaNi₃: space group P2_1/m, 16 atoms in the primitive cell, 13.25 Å³ per atom, 11.19 g/cm³", "Neighbours: Ta1 has 12 Ni at 2.62 to 2.71 Å [anticuboctahedron]. Ta2 has 12 Ni at 2.62 to 2.69 Å [cuboctahedron]. Ni1 has 4 Ta (2 at 2.62, 1 at 2.65 and 1 at 2.67 Å) and 8 Ni (4 at 2.64, 2 at 2.68 and 2 at 2.69 Å) [cuboctahedron]. Ni2 has 4 Ta (2 at 2.62, 1 at 2.63 and 1 at 2.65 Å) and 8 Ni at 2.62 to 2.72 Å [anticuboctahedron]. Ni3 has 8 Ni at 2.61 to 2.69 Å and 4 Ta (2 at 2.66, 1 at 2.69 and 1 at 2.71 Å) [cuboctahedron]. Ni4 has 8 Ni at 2.60 to 2.72 Å and 4 Ta (1 at 2.65, 1 at 2.66 and 2 at 2.68 Å) [anticuboctahedron]. The shortest Ta–Ta distance is 3.67 Å.", "Formation energy: −0.346 eV per atom, from bcc Ta (space group Im-3m) and ferromagnetic fcc Ni (space group Fm-3m).", "Magnetism: no moments. No lower state came from starting with parallel spins.", "Band gap (vdW-DF2): none, so it is a metal. The density of states at the Fermi level, averaged over about 0.1 eV, is 0.55 per eV per atom."]}, "run_times": {"this_calculation": ["VASP, vdW-DF2 single point, 5 runs (16 atoms): from 2.2 min (108 k-points, light settings) to 6.9 min (216 k-points) on 32 vCPUs, summing to 23 min.", "The learned potential PET-OMat, finite-difference Hessian to precondition DFT's relaxation, 2 runs (16 atoms): 8 to 11 s each on 4 vCPUs (AMD EPYC).", "VASP, vdW-DF2 relaxation, 2 runs (16 atoms): 23 min (108 k-points, 5 steps) and 26 min (216 k-points, 4 steps) on 32 vCPUs (AMD EPYC).", "VASP, vdW-DF2 single point with band energies (16 atoms, 216 k-points, bands at 189 k-points): 44 min on 32 vCPUs (AMD EPYC).", "Together these used 62 vCPU-hours."]}}